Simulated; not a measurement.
{"formula": "BaZnOTe", "space_group": "P6_3mc", "property": "band gap", "method": {"name": "HSE06, without phonons or spin–orbit coupling, but for the values that name the coupling", "program": "dft", "known_error": "In our tests on 150 semiconductors to which it gave 1 to 4 eV, HSE06 missed the measured gap by 0.3 eV on average, and was up to about 1 eV too narrow in ionic ones."}, "notes": ["The change that spin–orbit coupling makes to the gap is from HSE06 made self-consistent with it.", "In our tests on 16 gaps under 4 eV, HSE06 with the coupling was 0.2 eV narrower than measured on average, and it can be 1 eV narrower in an ionic crystal."], "structure": {"cell": {"a": 4.302, "c": 12.691}, "sites": [["Ba", "2b", "1/3", "2/3", 0], ["Zn", "2a", 0, 0, 0.2037], ["O", "2a", 0, 0, 0.0549], ["Te", "2b", "1/3", "2/3", 0.285]], "relaxed_in": "r²SCAN+rVV10", "starting_structure": "a calculated one, made by putting other elements into a structure from the Materials Project or the Crystallography Open Database and relaxing it with the learned potential PET-OMat"}, "values": {"band_gap_eV": 3.05, "gap_type": "direct", "valence_top_at": "Γ", "conduction_bottom_at": "Γ", "least_direct_gap_eV": 3.05, "band_gap_with_spin_orbit_eV": 2.77, "least_direct_gap_with_spin_orbit_eV": 2.77}, "ground_state": {"method": "r²SCAN+rVV10", "program": "dft", "energy_above_hull_meV_per_atom": 34, "band_gap_eV": 2.54, "band_gap_with_spin_orbit_eV": 2.3, "magnetic_order": "none"}, "run_times": {"this_property": ["HSE06 single point with band energies (8 atoms, 54 k-points, bands at 2 k-points): 19 s on 16 vCPUs (AMD EPYC).", "HSE06 single point (8 atoms, 32 k-points): 11 s on 16 vCPUs (AMD EPYC).", "HSE06+SOC single point (8 atoms, 32 k-points): 50 s on 16 vCPUs (AMD EPYC).", "Together these used 21 vCPU-minutes."]}}